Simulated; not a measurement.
{"formula": "Ca4SmO(BO3)3", "space_group": "Cm", "property": "Raman spectrum", "method": {"name": "harmonic modes at Γ, from force constants, Born charges and Raman tensors by perturbation theory in r²SCAN, with Placzek's formula for a powder's areas at 532 nm and 300 K, off resonance", "program": "Our DFT code, with our own scripts for the modes, their symmetries and their areas", "known_error": "In our tests on 40 insulators, half of 110 measured Raman lines were met within 1.4%, and nine in ten within 7%; the line of largest area was the one that is measured strongest in 8 of 10 crystals (whose spectra we took from memory), and no efficiency was set against a measured one."}, "notes": ["Strongest means of largest area. Widths aren't calculated, and a narrow line may stand taller.", "Only a few kinds of bond are examined in naming a mode's motion, so it may also stretch others.", "Wavevectors q are in the reciprocal axes of the conventional cell.", "Our tests of these vibrations against measurement had no crystal with a partly filled 4f shell in the core.", "The remaining notes are on the crystal's structure and ground state.", "Sm is calculated as trivalent, with its 4f electrons held in the core, so their moment and levels are left out. Its PAW file is pslibrary's, regenerated with an added f projector that was set by agreement with VASP.", "Sm's empty 4f level may really lie below the conduction band, and narrow the gap.", "The gap in r²SCAN is usually too narrow, unless a real 4f level lies inside it."], "caution": "Some of these results are doubtful; see the notes after them.", "values": {"lines_allowed_by_symmetry": 51, "strongest_line_cm-1": 937, "strongest_line_percent_of_area": 13, "strongest_line_efficiency_1e-9_per_cm_per_sr": 11, "total_efficiency_1e-9_per_cm_per_sr": 84, "lines": [{"frequency_cm-1": 26, "symmetry": "A″", "area_percent_of_strongest": null, "kinetic_energy_and_motion": "O 50%, Ca 26%, Sm 23%"}, {"frequency_cm-1": 97, "symmetry": "A′", "area_percent_of_strongest": 12, "kinetic_energy_and_motion": "Sm 53%, O 26%, Ca 17%"}, {"frequency_cm-1": 107, "symmetry": "A″", "area_percent_of_strongest": 17, "kinetic_energy_and_motion": "Ca 61%, O 37%"}, {"frequency_cm-1": 110, "symmetry": "A′", "area_percent_of_strongest": 29, "kinetic_energy_and_motion": "Ca 56%, O 35%"}, {"frequency_cm-1": 126, "symmetry": "A″", "area_percent_of_strongest": 6, "kinetic_energy_and_motion": "O 54%, Ca 39%"}, {"frequency_cm-1": 128, "symmetry": "A′", "area_percent_of_strongest": 27, "kinetic_energy_and_motion": "O 42%, Sm 26%, Ca 25%"}, {"frequency_cm-1": 140, "symmetry": "A″", "area_percent_of_strongest": 23, "kinetic_energy_and_motion": "Ca 66%, O 30%"}, {"frequency_cm-1": 152, "symmetry": "A′", "area_percent_of_strongest": 18, "kinetic_energy_and_motion": "Ca 58%, Sm 26%"}, {"frequency_cm-1": 163, "symmetry": "A″", "area_percent_of_strongest": 3, "kinetic_energy_and_motion": "O 52%, Sm 24%, Ca 20%"}, {"frequency_cm-1": 173, "symmetry": "A′", "area_percent_of_strongest": 16, "kinetic_energy_and_motion": "O 64%, Ca 32%"}, {"frequency_cm-1": 197, "symmetry": "A″", "area_percent_of_strongest": 5, "kinetic_energy_and_motion": "Ca 62%, O 32%"}, {"frequency_cm-1": 209, "symmetry": "A″", "area_percent_of_strongest": 7, "kinetic_energy_and_motion": "O 60%, Ca 29%"}, {"frequency_cm-1": 231, "symmetry": "A″", "area_percent_of_strongest": 10, "kinetic_energy_and_motion": "O 62%, Ca 27%; shifts BO₃ groups"}, {"frequency_cm-1": 241, "symmetry": "A′", "area_percent_of_strongest": 24, "kinetic_energy_and_motion": "O 59%, Ca 33%"}, {"frequency_cm-1": 243, "symmetry": "A′", "area_percent_of_strongest": 38, "kinetic_energy_and_motion": "O 72%, Ca 18%"}, {"frequency_cm-1": 245, "symmetry": "A″", "area_percent_of_strongest": 17, "kinetic_energy_and_motion": "O 53%, Ca 39%"}, {"frequency_cm-1": 251, "symmetry": "A′", "area_percent_of_strongest": 13, "kinetic_energy_and_motion": "O 72%; shifts BO₃ groups"}, {"frequency_cm-1": 255, "symmetry": "A′", "area_percent_of_strongest": 14, "kinetic_energy_and_motion": "O 54%, Ca 44%"}, {"frequency_cm-1": 268, "symmetry": "A″", "area_percent_of_strongest": 13, "kinetic_energy_and_motion": "O 81%, Ca 17%; turns BO₃ groups"}, {"frequency_cm-1": 277, "symmetry": "A′", "area_percent_of_strongest": 8, "kinetic_energy_and_motion": "Ca 58%, O 37%"}, {"frequency_cm-1": 288, "symmetry": "A″", "area_percent_of_strongest": 12, "kinetic_energy_and_motion": "O 68%, Ca 28%"}, {"frequency_cm-1": 291, "symmetry": "A′", "area_percent_of_strongest": 18, "kinetic_energy_and_motion": "Ca 55%, O 30%"}, {"frequency_cm-1": 295, "symmetry": "A″", "area_percent_of_strongest": 12, "kinetic_energy_and_motion": "O 55%, Ca 37%"}, {"frequency_cm-1": 297, "symmetry": "A′", "area_percent_of_strongest": 7, "kinetic_energy_and_motion": "O 63%, Ca 27%"}, {"frequency_cm-1": 299, "symmetry": "A″", "area_percent_of_strongest": 6, "kinetic_energy_and_motion": "O 54%, Ca 37%"}, {"frequency_cm-1": 301, "symmetry": "A′", "area_percent_of_strongest": 26, "kinetic_energy_and_motion": "O 67%, Ca 31%"}, {"frequency_cm-1": 310, "symmetry": "A″", "area_percent_of_strongest": 22, "kinetic_energy_and_motion": "O 72%, Ca 23%; turns BO₃ groups"}, {"frequency_cm-1": 319, "symmetry": "A′", "area_percent_of_strongest": 11, "kinetic_energy_and_motion": "O 57%, Ca 34%"}, {"frequency_cm-1": 328, "symmetry": "A″", "area_percent_of_strongest": 14, "kinetic_energy_and_motion": "Ca 47%, O 47%"}, {"frequency_cm-1": 333, "symmetry": "A′", "area_percent_of_strongest": 20, "kinetic_energy_and_motion": "O 67%, Ca 28%"}, {"frequency_cm-1": 383, "symmetry": "A″", "area_percent_of_strongest": 24, "kinetic_energy_and_motion": "O 90%"}, {"frequency_cm-1": 397, "symmetry": "A′", "area_percent_of_strongest": 53, "kinetic_energy_and_motion": "O 96%; stretches Sm–O"}, {"frequency_cm-1": 463, "symmetry": "A′", "area_percent_of_strongest": 20, "kinetic_energy_and_motion": "O 94%; stretches Sm–O"}, {"frequency_cm-1": 589, "symmetry": "A″", "area_percent_of_strongest": 5, "kinetic_energy_and_motion": "O 90%; bends BO₃ groups"}, {"frequency_cm-1": 596, "symmetry": "A″", "area_percent_of_strongest": 7, "kinetic_energy_and_motion": "O 90%; bends BO₃ groups"}, {"frequency_cm-1": 599, "symmetry": "A′", "area_percent_of_strongest": 3, "kinetic_energy_and_motion": "O 89%; bends BO₃ groups"}, {"frequency_cm-1": 608, "symmetry": "A′", "area_percent_of_strongest": 14, "kinetic_energy_and_motion": "O 92%; bends BO₃ groups"}, {"frequency_cm-1": 618, "symmetry": "A″", "area_percent_of_strongest": "<1", "kinetic_energy_and_motion": "O 93%; bends BO₃ groups"}, {"frequency_cm-1": 628, "symmetry": "A′", "area_percent_of_strongest": 5, "kinetic_energy_and_motion": "O 90%; bends BO₃ groups"}, {"frequency_cm-1": 737, "symmetry": "A′", "area_percent_of_strongest": 1, "kinetic_energy_and_motion": "B 79%, O 21%; bends BO₃ groups"}, {"frequency_cm-1": 747, "symmetry": "A″", "area_percent_of_strongest": "<1", "kinetic_energy_and_motion": "B 80%, O 20%; bends BO₃ groups"}, {"frequency_cm-1": 749, "symmetry": "A′", "area_percent_of_strongest": 3, "kinetic_energy_and_motion": "B 79%, O 21%; bends BO₃ groups"}, {"frequency_cm-1": 935, "symmetry": "A″", "area_percent_of_strongest": 2, "kinetic_energy_and_motion": "O 99%; stretches B–O symmetrically"}, {"frequency_cm-1": 937, "symmetry": "A′", "area_percent_of_strongest": 100, "kinetic_energy_and_motion": "O 99%; stretches B–O symmetrically"}, {"frequency_cm-1": 947, "symmetry": "A′", "area_percent_of_strongest": 45, "kinetic_energy_and_motion": "O 100%; stretches B–O symmetrically"}, {"frequency_cm-1": 1228, "symmetry": "A′", "area_percent_of_strongest": 9, "kinetic_energy_and_motion": "B 75%, O 25%; stretches B–O antisymmetrically"}, {"frequency_cm-1": 1255, "symmetry": "A″", "area_percent_of_strongest": 1, "kinetic_energy_and_motion": "B 75%, O 25%; stretches B–O antisymmetrically"}, {"frequency_cm-1": 1266, "symmetry": "A′", "area_percent_of_strongest": 1, "kinetic_energy_and_motion": "B 73%, O 27%; stretches B–O antisymmetrically"}, {"frequency_cm-1": 1286, "symmetry": "A″", "area_percent_of_strongest": 2, "kinetic_energy_and_motion": "B 74%, O 25%; stretches B–O antisymmetrically"}, {"frequency_cm-1": 1308, "symmetry": "A′", "area_percent_of_strongest": 11, "kinetic_energy_and_motion": "B 72%, O 28%; stretches B–O antisymmetrically"}, {"frequency_cm-1": 1350, "symmetry": "A″", "area_percent_of_strongest": 2, "kinetic_energy_and_motion": "B 70%, O 29%; stretches B–O antisymmetrically"}], "optical_modes_by_where_symmetry_allows_them": {"Raman and infrared": "27A′ + 24A″"}, "mean_electronic_permittivity": 3.04}, "structure": {"cell": {"a": 8.093, "b": 15.981, "c": 3.574, "beta": 101.35}, "sites": [["Ca", "4b", 0, 0.1129, 0], ["Ca", "4b", 0.1242, 0.3176, 0.331], ["Sm", "2a", 0.3578, 0, 0.6705], ["B", "2a", 0.7355, 0, 0.3736], ["B", "4b", 0.3106, 0.1944, 0.7558], ["O", "2a", 0.1822, 0, 0.0901], ["O", "2a", 0.5618, 0, 0.2762], ["O", "4b", 0.1543, 0.1708, 0.5578], ["O", "4b", 0.3215, 0.4252, 0.4222], ["O", "4b", 0.3273, 0.269, 0.9502], ["O", "4b", 0.4496, 0.1437, 0.7547]], "relaxed_in": "r²SCAN", "starting_structure": "a measured one from the Crystallography Open Database"}, "ground_state": {"method": "r²SCAN", "program": "our DFT code", "energy_above_hull_meV_per_atom": 0, "magnetic_order_without_4f_moments": "none"}, "notes_on_the_results": {"notes": ["Its lines under 50 cm⁻¹ aren't counted among the strongest, in the shares or in the efficiencies. They lie close to the laser's own line, and their areas go nearly as the inverse square of an unsure frequency. As calculated, and in percent of the strongest line above 50 cm⁻¹, the area is 103 at 26 cm⁻¹.", "In the vibration at 937 cm⁻¹, with the largest move of an atom taken as 0.1 Å, the first-order changes of length include 0.00 to +0.11 Å for B–O (1.37 to 1.39 Å long), −0.03 to 0.00 Å for Sm–O (2.26 to 2.45 Å long, and changing most at 2.41) and −0.09 to +0.02 Å for Ca–O (2.31 to 2.60 Å long, and changing most at 2.33).", "For the three strongest lines above 50 cm⁻¹, the sites with at least 15% of the kinetic energy are: O3 (33%), O5 (33%) and O6 (33%) in the A′ line at 937 cm⁻¹; O1 (89%) in the A′ line at 397 cm⁻¹; O4 (64%) and O2 (35%) in the A′ line at 947 cm⁻¹. An element's sites are numbered in the structure's order.", "Polar modes are given at their transverse frequencies, with only the Raman area that is scattered within about 15 cm⁻¹ of those. Their longitudinal and oblique waves scatter at other frequencies, up to 1360 cm⁻¹, and are left out of the lines, the total and the shares.", "Its harmonic spectrum, by frozen waves, has a mode of 26i cm⁻¹ at q = (1/3, 1, 0), so the crystal may distort at 0 K, and all of this is for the undistorted structure."]}, "run_times": {"this_property": ["Our DFT code, r²SCAN DFPT Γ-point phonons, permittivity and Born charges with their ground state (18 atoms, 48 k-points): 7.3 min on 16 vCPUs (AMD EPYC).", "Our DFT code, r²SCAN DFPT Raman tensors and χ⁽²⁾ with their ground state (18 atoms, 20 k-points, 24-point k-mesh for the field's response in a reduced basis): 7.2 min on 16 vCPUs (Intel Xeon).", "Together these used 3.9 vCPU-hours."]}}